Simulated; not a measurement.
{"formula": "Li3Ag4Zn2", "space_group": "P-3m1", "property": "electric field gradients and quadrupole couplings", "method": {"name": "r²SCAN", "program": "dft", "known_error": "In our tests on 74 crystals, 83 quadrupole couplings of various elements lay typically 10% from the measured ones, and within 25% four times in five, though small ones can be far off."}, "notes": ["The gradients are for atoms at rest. Vzz is the tensor's principal value of largest size. A coupling is the size of eQVzz/h, for the isotope's tabulated quadrupole moment Q (Stone, IAEA, INDC(NDS)-0833, 2021). A site's number counts its element's sites in the structure's order."], "caution": "Some of these results are doubtful; see the notes after them.", "values": {"sites": {"Li1": {"Vzz_1e21_V_per_m2": 0.02}, "Li2": {"Vzz_1e21_V_per_m2": -0.03}, "Ag1": {"Vzz_1e21_V_per_m2": null}, "Ag2": {"Vzz_1e21_V_per_m2": null}, "Zn": {"Vzz_1e21_V_per_m2": 1.24, "asymmetry": 0.0, "Vzz_axis": "along c (along its bonds to Ag and Li)", "isotope": "67Zn", "quadrupole_coupling_size_MHz": 3.66, "highest_NQR_line_MHz": 1.1}}}, "structure": {"cell": {"a": 4.41, "c": 8.221}, "sites": [["Li", "1a", 0, 0, 0], ["Li", "2d", "1/3", "2/3", 0.4437], ["Ag", "2c", 0, 0, 0.3281], ["Ag", "2d", "1/3", "2/3", 0.1112], ["Zn", "2d", "1/3", "2/3", 0.7806]], "relaxed_in": "r²SCAN", "starting_structure": "a guess, made by putting other elements into another crystal's structure, and relaxing or resizing it with learned potentials"}, "ground_state": {"method": "r²SCAN", "program": "dft", "energy_above_hull_meV_per_atom": 2, "magnetic_order": "none"}, "notes_on_the_results": {"notes": ["In 10²¹ V/m², Vzz comes out as −0.49 (asymmetry 0.00) at Ag1 and −0.21 (asymmetry 0.00) at Ag2. That isn't given as a value, since it changes much with the k-points.", "At Zn, a coarser mesh of k-points changes the gradient by 12%.", "At Li1 and Li2, a coarser mesh of k-points may change the gradient by up to a quarter, or by 0.04 × 10²¹ V/m² where it is small.", "At Li1 the asymmetry comes out as 0.00, and 7Li's coupling and highest NQR line as 0.019 and 0.01 MHz. Only Vzz is given as a value, and it shows only that the gradient is near zero, since in a metal so small a one may be mostly the k-mesh's noise.", "At Li2 the asymmetry comes out as 0.00, and 7Li's coupling and highest NQR line as 0.032 and 0.016 MHz. Only Vzz is given as a value, and it shows only that the gradient is near zero, since in a metal so small a one may be mostly the k-mesh's noise."]}, "run_times": {"this_property": ["r²SCAN single point with electric field gradients, 2 runs (9 atoms): 13 s (1,800 k-points) and 16 s (3,630 k-points) on 16 vCPUs (Intel Xeon)."]}}